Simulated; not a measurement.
{"formula": "MnScInTe3", "space_group": "P2_1/m", "property": "Bader charges", "method": {"name": "r²SCAN+rVV10, with Bader's analysis of the density", "program": "our DFT code", "known_error": "In our tests on over 100 crystals, our DFT code's and VASP's mean charges of an element differed by 0.01 e in the median, and by about 0.3 e at most, in perchlorates, where our DFT code's match a calculation with all the electrons."}, "notes": ["Sites are numbered by element in the order of the structure's list, and are given only where an element's atoms differ by 0.05 e or more.", "A Bader charge is not an oxidation state: in a salt it's usually smaller, and in an alloy it also counts how the atoms share the space.", "Our own script averages the atoms' charges, and gives any maximum of the density on a bond between two like atoms of a non-metal or metalloid to those atoms.", "The values leave out spin–orbit coupling.", "The remaining notes are on the crystal's structure and ground state.", "Without a U, the gap in r²SCAN+rVV10 of a compound with moments on an open d shell can be several times too narrow.", "r²SCAN+rVV10 can choose the wrong magnetic order, or give one to a crystal that really has none."], "caution": "The crystal's structure or ground state is in some doubt; see the notes after the results.", "structure": {"cell": {"a": 9.071, "b": 4.251, "c": 9.966, "beta": 106.87}, "sites": [["Mn", "2e", 0.0757, 0.25, 0.1008], ["Sc", "2e", 0.6683, 0.25, 0.639], ["In", "2e", 0.2028, 0.25, 0.7211], ["Te", "2e", 0.111, 0.25, 0.3772], ["Te", "2e", 0.5462, 0.25, 0.3377], ["Te", "2e", 0.77, 0.25, 0.9623]], "relaxed_in": "r²SCAN+rVV10", "starting_structure": "a calculated one from the Open Quantum Materials Database"}, "values": {"mean_charges_e": {"Mn": 0.85, "Sc": 1.68, "In": 0.58, "Te": -1.04}, "charges_of_unlike_sites_e": {"Te1": -1.06, "Te2": -1.1, "Te3": -0.95}, "mean_basin_volumes_Å3": {"Mn": 15.0, "Sc": 12.1, "In": 29.7, "Te": 41.8}}, "ground_state": {"method": "r²SCAN+rVV10", "program": "our DFT code", "energy_above_hull_meV_per_atom": 38, "magnetic_order": "antiferromagnetic"}, "notes_on_the_results": {"notes": ["The remaining notes are on the crystal's structure and ground state.", "The crystal's relaxation moved far from the starting structure."]}, "run_times": {"this_property": ["Our DFT code, r²SCAN+rVV10 single point with Bader charges (12 atoms, 120 k-points, spin-polarised): 42 s on 16 vCPUs (AMD EPYC)."]}}